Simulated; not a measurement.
{"formula": "GdCu3(OH)6Cl3", "space_group": "P-3m1", "property": "relaxed structure and formation energy", "method": {"name": "r²SCAN+U (U = 3 eV on Cu)", "program": "dft", "known_error": "On oxides, oxysalts and halides of mono- and divalent Cu in our tests, each left out of the fit of its elements' energies, it missed measured formation enthalpies by 0.02 eV per atom on average. Its competing phases and elements may have used any of our builds. Put on one zero, their energies agreed within 0.13 meV per atom in nine of ten, but about one magnetic run in fifty ended in another state."}, "notes": ["A learned potential took the relaxation's first steps, and DFT finished it. No distortion of lower symmetry was looked for, except any that an order of spins or orbitals brings, so the crystal may be unstable against one.", "The hull is built from a list of measured and predicted phases of these elements, in the same method. Most of those were relaxed by a learned potential and then loosely by DFT, which in a few left the potential's cell as it was.", "The energies of the metals with a U, and of O₂, F₂ and Cl₂, each have a shift that is fitted to measured formation enthalpies.", "The formation energy leaves out zero-point energy, which matters with so much hydrogen.", "A label such as Cl1 counts that element's sites, in the structure's order.", "Our list of phases has no other structure of this formula, so none was compared.", "Its gap is called direct or indirect in the zone of the magnetic cell, which is twice as large as the crystal's primitive cell and folds its bands.", "In our tests on ten oxides and oxychlorides of divalent Cu, the gap in r²SCAN with a U missed measured ones by 0.4 eV on average, and was from 1.0 too narrow to 0.4 too wide.", "r²SCAN+U can choose the wrong magnetic order, or give one to a crystal that really has none."], "caution": "Some of these results are doubtful; see the notes after them.", "values": {"formation_energy_eV_per_atom": -1.389, "energy_above_hull_meV_per_atom": 0, "band_gap_eV": 2.38, "gap_is_direct": true, "least_direct_gap_eV": 2.38, "density_g_per_cm3": 4.1, "volume_Å3_per_atom": 11.85, "magnetic_order": "antiferromagnetic", "kind_of_order_is_decided_in_this_method": false, "net_moment_μB_per_formula_unit": 0.0, "dimensions_of_bonding": 3, "is_polar": false, "nearest_neighbours_Å": {"O–H": 0.97, "Cu–O": 1.98, "H–Cl": 2.36, "Gd–O": 2.4}, "neighbours": {"Gd": "6 O at 2.40 Å and 2 Cl at 2.80 Å [GdO₆Cl₂ cube]", "Cu": "4 O at 1.98 Å and 2 Cl at 2.84 Å [CuO₄Cl₂ octahedron, uneven bonds, angles 83 to 97°]", "O": "1 H at 0.97 Å, 2 Cu at 1.98 Å (Cu–O–Cu 119°) and 1 Gd at 2.40 Å", "H": "1 O at 0.97 Å, facing 1 Cl at 2.36 Å (O–H···Cl 152°)", "Cl1": "6 H at 2.70 Å (bonded to other atoms) and 2 Gd at 2.80 Å (Gd–Cl–Gd 180°)", "Cl2": "3 H at 2.36 Å (bonded to other atoms) and 3 Cu at 2.84 Å"}, "shortest_distances_of_other_pairs_Å": {"Gd–Cu": 3.41, "Cu–Cu": 3.41}, "lowest_mixture_of_other_formulas": [{"formula": "Cu2(OH)3Cl", "space_group": "Pnma", "share_of_atoms": 0.474, "formation_energy_eV_per_atom": -0.973, "structure_is_from": "the Materials Project"}, {"formula": "Gd(OH)2Cl", "space_group": "P2_1/m", "share_of_atoms": 0.316, "formation_energy_eV_per_atom": -2.313, "structure_is_from": "the Materials Project"}, {"formula": "Cu(OH)Cl", "space_group": "P2_1/c", "share_of_atoms": 0.21, "formation_energy_eV_per_atom": -0.921, "structure_is_from": "the Materials Project"}], "energy_above_that_mixture_meV_per_atom": -4}, "structure": {"cell": {"a": 6.814, "c": 5.601}, "sites": [["Gd", "1a", 0, 0, 0], ["Cu", "3e", 0.5, 0, 0], ["O", "6i", 0.193, 0.807, 0.1326], ["H", "6i", 0.2085, 0.7915, 0.3036], ["Cl", "1b", 0, 0, 0.5], ["Cl", "2d", "1/3", "2/3", 0.6332]], "relaxed_in": "r²SCAN+U (U = 3 eV on Cu)", "before_relaxation": {"source": "a calculated one from the Open Quantum Materials Database", "space_group": "P-3m1", "cell": {"a": 6.766, "c": 5.529}, "sites": [["Gd", "1a", 0, 0, 0], ["Cu", "3e", 0.5, 0, 0], ["O", "6i", 0.1919, 0.8081, 0.1382], ["H", "6i", 0.2096, 0.7904, 0.3132], ["Cl", "1b", 0, 0, 0.5], ["Cl", "2d", "1/3", "2/3", 0.6289]]}}, "notes_on_the_results": {"notes": ["Through its 6 O and 2 Cl, Gd shares edges with 6 Cu, and corners with 2 Gd. Through its 4 O and 2 Cl, Cu shares edges with 2 Gd and 4 Cu.", "The formation energy is relative to ferromagnetic hcp Gd, Cu's fitted energy, O₂'s fitted energy, H₂ molecules and Cl₂'s fitted energy.", "The magnetic order is undecided, since the lowest states are too close to rank with confidence.", "In its magnetic order, a distortion shifts atoms by up to 0.03 Å, which is averaged out in the structure that is given.", "Occupations of the d shells' natural orbitals, out of 1 for each spin, with U = 3 eV on Cu: Cu, majority 1.00 × 3, 0.99 × 2 and minority 1.00 × 3, 0.99, 0.31.", "The electrons with a U may settle in several states, and this is the lowest that a search found in this cell."]}, "run_times": {"relaxation_and_ground_state": ["The learned potential PET-OMat, first guess at the structure, which DFT may not use (19 atoms): 10 s on 4 vCPUs (AMD EPYC).", "r²SCAN+U single point, 8 runs (spin-polarised): from 9 s (19 atoms, 48 k-points, light settings) to 18 s (19 atoms, 48 k-points) on 4 vCPUs, summing to 1.7 min.", "r²SCAN+U single point, 5 runs (38 atoms, spin-polarised, light settings): from 11 s to 18 s (both of those: 16 k-points) on 16 vCPUs (Intel Xeon), summing to 73 s.", "r²SCAN+U search for the lowest filling of the orbitals, 2 runs (spin-polarised, light settings): 47 s (38 atoms, 12 k-points) and 55 s (19 atoms, 18 k-points) on 4 vCPUs (Intel Xeon).", "r²SCAN+U relaxation, 5 runs (spin-polarised): from 17 s (19 atoms, 180 k-points, 2 steps) to 4.1 min (38 atoms, 144 k-points, 7 steps) on 16 vCPUs (Intel Xeon), summing to 6.2 min.", "r²SCAN+U single point with band energies, 3 runs (38 atoms, 144 k-points, spin-polarised): from 99 s (bands at 48 k-points) to 4.0 min (bands at 66 k-points) on 16 vCPUs (Intel Xeon), summing to 8.2 min.", "Together these used 4.4 vCPU-hours."]}}